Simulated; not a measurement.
{"subject": "A step of wet etching: the Sc–N bond of Sc(OH)₂(H₂O)–NHSc(OH)₂(H₂O), attacked in water by F⁻, with 3 further water molecules", "context": "The cluster is a free molecule that stands for one site of ScN, with no lattice to hold it. A metal starts with at most four neighbours here, fewer than it has in many solids, and so may react far more easily than its film. Its levels include its uptake of water, which is taken to be fast, so they aren't like for like with a nonmetal's. It can take up only the case's own few waters, which it shares with any second metal, so it may still have too few. The etchant is met in ammonium fluoride and buffered HF. Clusters and etchants are crossed systematically, so this needn't be a workable etch, and one step's rate isn't a film's etch rate.", "cluster_smiles": "[OH][Sc]([OH])(<-[OH2])[NH:2][Sc:1]([OH])([OH])<-[OH2]", "etchant_smiles": "[F-:3]", "numbered_atoms": "1 is the centre, 2 leaves it, and 3 or an atom like it attacks. Protons on N, O, S and halogens are free to move, so the names are of the starting forms.", "total_charge": -1, "method": {"search": "A learned potential (OrbMol-v2), with a correction for the solvent that we fitted to DFT, searched at random for the complexes, intermediates and saddles, with protons passing directly or by way of the other molecules. It kept only paths on which the named etchant breaks the named bond, though a water may bind the centre too, and which leave the cluster's other bonds whole. So an attack by another of the molecules, on another bond or on a capping group may be faster. It also left out structures with a further bridge to a metal, which can be much lower. Most of that search ran on a quicker network that we taught to copy the potential, which then refined the lowest. A second search tried more of the waters on each metal, and other ways of sharing them and their protons, at the minima and saddles of the likelier paths, and a third did so again at those that then seemed to decide the barrier. DFT converged those that seemed clearly lower, and ωB97M-V chose among them. B3LYP-D4 binds each of a metal's ligands about 10 kJ/mol more weakly than ωB97M-V. That, and its liking for H₃O⁺, were then allowed for in choosing those forms, the paths and the side wells. All structures are closed shells, so no path by way of radicals, or of the solid's own electrons and holes, was searched.", "structures_and_vibrations": "B3LYP-D4 in PySCF, in a C-PCM continuum of water with SMD's radii (but at least 2 Å for metals), then converged the lowest candidates, followed each saddle downhill to both its ends by relaxations in short steps, and gave the vibrations, by differences of its forces. Its basis is def2-SVP on H to F, and def2-TZVP on heavier atoms without the main groups' f functions, with diffuse functions on N, chalcogens and halogens. Every structure, vibration and energy here is from DFT or beyond. ", "energies": "Final energies are single points by PySCF, in the def2-TZVPD basis with density fitting, in SMD's continuum of water at 25 °C, with SMD18's radii for Br and I and at least 2 Å for each metal. Elements past Kr have def2's scalar-relativistic core potentials, and there is no other relativity, no spin–orbit coupling and no counterpoise correction. The second continuum is C-PCM, with 1.2 times the van der Waals radii (1.32 Å for H, and at least 2.4 Å for metals) and no surface tensions. The values in a vacuum are on the same structures. There most ions with two or more negative charges don't bind their last electrons, which only the basis holds in. CCSD(T) is a composite estimate of its basis limit in a vacuum, with ωB97M-V's solvation energy added: Hartree–Fock in quadruple zeta, MP2's correlation extrapolated from triple and quadruple zeta (both by PySCF), and Psi4's DLPNO-CCSD(T) less its local MP2 in triple zeta, with its normal cut-offs, but for a tight one on pairs and looser ones on triples. The bases are jun-cc-pV(n+d)Z for H, B to F and Al to Cl, cc-pwCVnZ for the d block, and aug-cc-pwCVnZ less its highest diffuse shell for the heavier p block, with core potentials from Cu on. The d block's outer cores and the heavier p block's d shells are correlated, and other cores are frozen. On 14 small reactions of ours, the local approximation was 0.014 eV (0.6% of their mean size) from canonical CCSD(T) on average, and at most 0.04 eV (3%), and bound every complex a little too weakly.", "charges_and_bond_orders": "Charges, Wiberg's bond orders (both in intrinsic atomic orbitals) and frontier levels are ωB97M-V's in SMD. Atoms are numbered by their lines in that point's own structure, and angles are in degrees.", "free_energies": "A free energy adds to each method's energy the zero-point and thermal terms of a rigid rotor and harmonic oscillator, with Grimme's free-rotor entropy for soft modes, at 1 mol/L. Each state is the lowest arrangement that was found for it, with no symmetry number or entropy of conformers, so values are for one bond. Changes of conformer and of hydrogen bonds, the moves of protons away from an intermediate's centre or within the reactants' and products' complexes, and a metal's uptake of water are all taken to be fast.", "barriers_and_rates": "The barrier is the largest rise in free energy along the path, from the separate reactants, their complex, or any intermediate that is reached before that rise's top. B3LYP-D4, with estimated thermal terms, judges which minima off the path are so reached. But where such a minimum seemed deep enough to raise the barrier, and its way in lay within about 30 kJ/mol of that top, ωB97M-V at 25 °C settles it for all methods. Every method's barrier is along the path that is lowest by ωB97M-V, which needn't be its own lowest. Rates are Eyring's, with no tunnelling or recrossing. The continuum is that of pure water at 25 °C at every temperature, which is a rough stand-in for a hot or concentrated bath, and its own entropy is counted in the energy. Bringing molecules together costs a gas's entropy here, so a barrier from the separate reactants probably grows too fast with temperature, by roughly 15 kJ/mol in 100 K, and these rates give no reliable activation energy."}, "known_errors": "These calculations missed their check against measurements, in every method. On 31 measured rates of molecules in water, ωB97M-V's barriers are 13 kJ/mol (17%) off on average, which is over a hundredfold in rate. It orders 49 of 53 clearly different pairs of molecules' rates rightly, but its differences are about as far off as the measured ones are large. Against 19 etch rates of Si, Ge and their compounds, each taken as one site's barrier, it's 27 kJ/mol (30%) off, and orders only 16 of 21 clear pairs rightly, so it doesn't predict selectivities. Its 22 activation energies are 30 kJ/mol (51%) too low on average. No molecule tested an oxidation, fluoride's attack on Si, or any bond of Si or Ge but Si–O, and nothing tested HfO₂, ZrO₂, a low-k film or any III–V compound but AlN. For metals, ωB97M-V's barriers are 15 kJ/mol (29%) too low on average for eight exchanges on dissolved Al and Ga. Against nine etch rates of metals' oxides they are 44 (54%) too low, and order only 8 of 14 clear pairs rightly. In our own tests, three new searches in place of the one, with an earlier and less thorough way of following them up, moved 102 barriers by 4 kJ/mol (6%) on average, 13 of them by over 10, and by at most 26. Converging and vibrating the structures again in a triple-zeta basis on every atom moved 21 smaller cases' barriers by 1.2 kJ/mol (1.4%) on average, and by at most 4. The forces leave out the grid's response. Adding it, on a finer grid, moved 34 structures' free energies by 0.3 kJ/mol on average (0.4% of a typical barrier), and by at most 3.", "separate_reactants": {"about": "The zero of every level is the cluster alone at 1 mol/L, and the etchant together with its waters at 1 mol/L, each in the continuum. The cluster's form has NH₂(Sc)(Sc) and OH(Sc) in place of the named form's NH(Sc)(Sc) and OH₂(Sc), since none was found that is clearly lower by ωB97M-V. Its metal has taken up no more water there, so the other levels include any that it then binds.", "cluster": {"centre": "Sc6", "centre's_charge": 1.43, "centre's_neighbours": [{"atoms": "Sc6–N5", "group": "NH₂(Sc), which leaves", "length_ang": 2.185, "bond_order": 0.46, "charge": -1.04, "hydrogen_bonds_accepted": 0}, {"atoms": "Sc6–O7", "group": "OH", "length_ang": 1.953, "bond_order": 0.78, "charge": -0.93, "hydrogen_bonds_accepted": 0, "angle_from_the_leaving_atom": 105}, {"atoms": "Sc6–O8", "group": "OH", "length_ang": 2.018, "bond_order": 0.6, "charge": -0.88, "hydrogen_bonds_accepted": 1, "angle_from_the_leaving_atom": 102}, {"atoms": "Sc6–O9", "group": "OH", "length_ang": 1.95, "bond_order": 0.81, "charge": -0.91, "hydrogen_bonds_accepted": 0, "angle_from_the_leaving_atom": 110}], "highest_filled_eV": -10.562, "lowest_empty_eV": 0.489}, "etchant_with_its_waters": {"molecules": "F⁻ + 3 H₂O", "highest_filled_eV": -11.043, "imaginary_modes_counted_as_real_per_cm": ["44i"]}}, "mechanism": "binding first: the metal takes a new group, beside its waters or in place of one, and the bond breaks afterwards", "lowest_path_found": [{"point": "the reactants' complex", "molecules": "Sc₂H₁₅NO₉ + F⁻", "free_energy_at_25_C_kJ_per_mol": {"ωB97M-V": -50.6, "PBE0-D3(BJ)": -32.0, "r²SCAN-D4": -51.5, "LC-ωPBE-D3(BJ)": -37.1, "ωB97M-V in C-PCM": -75.9}, "energy_without_thermal_terms_by_ωB97M-V_kJ_per_mol": -154.3, "centre": "Sc6", "centre's_charge": 1.36, "centre's_neighbours": [{"atoms": "Sc6–N5", "group": "NH₂(Sc), which leaves", "length_ang": 2.169, "bond_order": 0.49, "charge": -1.04, "hydrogen_bonds_accepted": 0}, {"atoms": "Sc6–O7", "group": "OH", "length_ang": 2.038, "bond_order": 0.57, "charge": -0.93, "hydrogen_bonds_accepted": 1, "angle_from_the_leaving_atom": 117}, {"atoms": "Sc6–O8", "group": "OH", "length_ang": 1.988, "bond_order": 0.75, "charge": -0.93, "hydrogen_bonds_accepted": 0, "angle_from_the_leaving_atom": 120}, {"atoms": "Sc6–O9", "group": "OH", "length_ang": 2.057, "bond_order": 0.56, "charge": -0.9, "hydrogen_bonds_accepted": 1, "angle_from_the_leaving_atom": 89}, {"atoms": "Sc6–O13", "group": "OH₂", "length_ang": 2.257, "bond_order": 0.29, "charge": -0.75, "hydrogen_bonds_accepted": 0, "angle_from_the_leaving_atom": 82}]}, {"point": "saddle 1", "what": "Between the two ends of its descents, Sc6–F10 forms.", "unstable_mode_per_cm": "115i", "that_mode_mostly_changes": ["Sc6–F10"], "free_energy_at_25_C_kJ_per_mol": {"ωB97M-V": -23.5, "PBE0-D3(BJ)": 5.0, "r²SCAN-D4": -20.5, "LC-ωPBE-D3(BJ)": -3.8, "ωB97M-V in C-PCM": -46.8}, "energy_without_thermal_terms_by_ωB97M-V_kJ_per_mol": -125.1, "centre": "Sc6", "centre's_charge": 1.33, "centre's_neighbours": [{"atoms": "Sc6–N5", "group": "NH₂(Sc), which leaves", "length_ang": 2.21, "bond_order": 0.46, "charge": -1.0, "hydrogen_bonds_accepted": 0}, {"atoms": "Sc6–O7", "group": "OH", "length_ang": 2.075, "bond_order": 0.54, "charge": -0.94, "hydrogen_bonds_accepted": 1, "angle_from_the_leaving_atom": 84}, {"atoms": "Sc6–O8", "group": "OH", "length_ang": 2.07, "bond_order": 0.55, "charge": -0.94, "hydrogen_bonds_accepted": 1, "angle_from_the_leaving_atom": 89}, {"atoms": "Sc6–O9", "group": "OH₂", "length_ang": 2.303, "bond_order": 0.26, "charge": -0.75, "hydrogen_bonds_accepted": 0, "angle_from_the_leaving_atom": 161}, {"atoms": "Sc6–F10", "group": "F", "length_ang": 2.639, "bond_order": 0.14, "charge": -0.7, "hydrogen_bonds_accepted": 3, "angle_from_the_leaving_atom": 101}, {"atoms": "Sc6–O11", "group": "OH", "length_ang": 1.975, "bond_order": 0.79, "charge": -0.92, "hydrogen_bonds_accepted": 0, "angle_from_the_leaving_atom": 103}], "other_imaginary_modes_counted_as_real_per_cm": ["47i"]}, {"point": "intermediate 1", "what": "an intermediate with the bond whole, and a new group other than water on the metal", "molecules": "Sc₂H₁₃NO₈F⁻ + H₂O", "free_energy_at_25_C_kJ_per_mol": {"ωB97M-V": -76.0, "PBE0-D3(BJ)": -57.3, "r²SCAN-D4": -76.1, "LC-ωPBE-D3(BJ)": -62.5, "ωB97M-V in C-PCM": -106.2}, "energy_without_thermal_terms_by_ωB97M-V_kJ_per_mol": -175.0, "centre": "Sc6", "centre's_charge": 1.34, "centre's_neighbours": [{"atoms": "Sc6–N5", "group": "NH₂(Sc), which leaves", "length_ang": 2.278, "bond_order": 0.37, "charge": -1.04, "hydrogen_bonds_accepted": 0}, {"atoms": "Sc6–O7", "group": "OH", "length_ang": 2.065, "bond_order": 0.55, "charge": -0.91, "hydrogen_bonds_accepted": 1, "angle_from_the_leaving_atom": 88}, {"atoms": "Sc6–O8", "group": "OH₂", "length_ang": 2.28, "bond_order": 0.27, "charge": -0.75, "hydrogen_bonds_accepted": 0, "angle_from_the_leaving_atom": 91}, {"atoms": "Sc6–O9", "group": "OH₂", "length_ang": 2.276, "bond_order": 0.28, "charge": -0.74, "hydrogen_bonds_accepted": 0, "angle_from_the_leaving_atom": 84}, {"atoms": "Sc6–F10", "group": "F", "length_ang": 1.992, "bond_order": 0.57, "charge": -0.66, "hydrogen_bonds_accepted": 0, "angle_from_the_leaving_atom": 171}, {"atoms": "Sc6–O11", "group": "OH", "length_ang": 2.011, "bond_order": 0.7, "charge": -0.95, "hydrogen_bonds_accepted": 0, "angle_from_the_leaving_atom": 93}]}, {"point": "saddle 2", "what": "Between the two ends of its descents, Sc6–N5 breaks and H16 moves from O8 to N5.", "unstable_mode_per_cm": "148i", "that_mode_mostly_changes": ["N5–Sc6", "N5–H16"], "free_energy_at_25_C_kJ_per_mol": {"ωB97M-V": -28.9, "PBE0-D3(BJ)": -17.9, "r²SCAN-D4": -39.5, "LC-ωPBE-D3(BJ)": -16.8, "ωB97M-V in C-PCM": -52.6}, "energy_without_thermal_terms_by_ωB97M-V_kJ_per_mol": -125.4, "centre": "Sc6", "centre's_charge": 1.38, "centre's_neighbours": [{"atoms": "Sc6–N5", "group": "NH₂(Sc), which leaves", "length_ang": 2.865, "bond_order": 0.14, "charge": -1.02, "hydrogen_bonds_accepted": 1}, {"atoms": "Sc6–O7", "group": "OH₂", "length_ang": 2.179, "bond_order": 0.35, "charge": -0.75, "hydrogen_bonds_accepted": 0, "angle_from_the_leaving_atom": 100}, {"atoms": "Sc6–O8", "group": "OH₂", "length_ang": 2.214, "bond_order": 0.31, "charge": -0.76, "hydrogen_bonds_accepted": 0, "angle_from_the_leaving_atom": 60}, {"atoms": "Sc6–O9", "group": "OH", "length_ang": 1.958, "bond_order": 0.82, "charge": -0.9, "hydrogen_bonds_accepted": 0, "angle_from_the_leaving_atom": 160}, {"atoms": "Sc6–F10", "group": "F", "length_ang": 1.986, "bond_order": 0.54, "charge": -0.62, "hydrogen_bonds_accepted": 1, "angle_from_the_leaving_atom": 80}, {"atoms": "Sc6–O11", "group": "OH", "length_ang": 2.05, "bond_order": 0.54, "charge": -0.92, "hydrogen_bonds_accepted": 1, "angle_from_the_leaving_atom": 80}], "other_changing_bonds": [{"atoms": "N5–H16", "length_ang": 1.606, "bond_order": 0.2}, {"atoms": "O8–H16", "length_ang": 1.045, "bond_order": 0.62}]}, {"point": "the products' complex", "molecules": "ScH₁₀NO₅ + ScH₅O₄F⁻", "free_energy_at_25_C_kJ_per_mol": {"ωB97M-V": -139.8, "PBE0-D3(BJ)": -118.3, "r²SCAN-D4": -141.3, "LC-ωPBE-D3(BJ)": -126.8, "ωB97M-V in C-PCM": -170.6}, "energy_without_thermal_terms_by_ωB97M-V_kJ_per_mol": -226.0, "centre": "Sc6", "centre's_charge": 1.4, "centre's_neighbours": [{"atoms": "Sc6–N5", "group": "NH₃(Sc), which leaves", "length_ang": 6.055, "bond_order": 0, "charge": -0.82, "hydrogen_bonds_accepted": 0}, {"atoms": "Sc6–O8", "group": "OH", "length_ang": 2.047, "bond_order": 0.55, "charge": -0.92, "hydrogen_bonds_accepted": 1}, {"atoms": "Sc6–O9", "group": "OH", "length_ang": 2.008, "bond_order": 0.69, "charge": -0.97, "hydrogen_bonds_accepted": 0}, {"atoms": "Sc6–F10", "group": "F", "length_ang": 1.967, "bond_order": 0.59, "charge": -0.66, "hydrogen_bonds_accepted": 0}, {"atoms": "Sc6–O11", "group": "OH₂", "length_ang": 2.229, "bond_order": 0.3, "charge": -0.77, "hydrogen_bonds_accepted": 0}, {"atoms": "Sc6–O13", "group": "OH", "length_ang": 2.039, "bond_order": 0.56, "charge": -0.91, "hydrogen_bonds_accepted": 1}]}], "barrier": {"at_25_C_kJ_per_mol": {"ωB97M-V": 47.1, "PBE0-D3(BJ)": 39.4, "r²SCAN-D4": 36.6, "LC-ωPBE-D3(BJ)": 45.7, "ωB97M-V in C-PCM": 53.6}, "range_over_the_methods_kJ_per_mol": 17.0, "that_range_as_percent_of_ωB97M-V's_barrier": 36, "by_ωB97M-V_it_runs": "from intermediate 1 to saddle 2", "its_parts_by_ωB97M-V_kJ_per_mol": {"energy_in_a_vacuum": 61.1, "the_continuum": -11.6, "zero_point_energy": -3.9, "thermal_enthalpy": -2.6, "minus_T_times_entropy": 4.0}, "the_same_rise_by_the_structures'_B3LYP-D4_kJ_per_mol": 44.9}, "rates": [{"celsius": 25, "barrier_by_ωB97M-V_kJ_per_mol": 47.1, "log10_of_the_rate_per_second_with_1_mol_per_L_of_etchant": {"ωB97M-V": 4.5, "PBE0-D3(BJ)": 5.9, "r²SCAN-D4": 6.4, "LC-ωPBE-D3(BJ)": 4.8, "ωB97M-V in C-PCM": 3.4}}, {"celsius": 80, "barrier_by_ωB97M-V_kJ_per_mol": 47.9, "log10_of_the_rate_per_second_with_1_mol_per_L_of_etchant": {"ωB97M-V": 5.8, "PBE0-D3(BJ)": 6.9, "r²SCAN-D4": 7.3, "LC-ωPBE-D3(BJ)": 6.0, "ωB97M-V in C-PCM": 4.8}}], "net_reaction": {"about": "That bond's reaction with the neutral reagent, between separate molecules in the continuum with no explicit water, each at 1 mol/L but for water, which is pure. The form of [OH][Sc]([OH])(<-[OH2])[NH][Sc]([OH])([OH])<-[OH2] that is used has NH₂(Sc)(Sc) and OH(Sc) in place of the named form's NH(Sc)(Sc) and OH₂(Sc), since none was found that is clearly lower by ωB97M-V. The form of [NH2][Sc]([OH])([OH])<-[OH2] that is used has NH₃(Sc) and OH(Sc) in place of the named form's NH₂(Sc) and OH₂(Sc), since none was found that is clearly lower by ωB97M-V. Against eight measured equilibria, ωB97M-V's net reactions are 28 kJ/mol (109%) too favourable for the four in which HF replaces a borate's OH, and 6 (47%) off on average for the rest. Against the NBS tables (Wagman et al., J. Phys. Chem. Ref. Data 11, Suppl. 2, 1982), ωB97M-V in SMD hydrates a lone HF 14 kJ/mol (43%) too weakly, and a water 4 kJ/mol (16%) too strongly, which by itself makes the side with HF too high.", "smiles": "F + [OH][Sc]([OH])(<-[OH2])[NH][Sc]([OH])([OH])<-[OH2] >> [NH2][Sc]([OH])([OH])<-[OH2] + [OH][Sc]([OH])(<-[OH2])[F]", "free_energy_at_25_C_kJ_per_mol": {"ωB97M-V": -114.1, "PBE0-D3(BJ)": -106.3, "r²SCAN-D4": -113.3, "LC-ωPBE-D3(BJ)": -114.4, "CCSD(T)": -110.7, "ωB97M-V in C-PCM": -108.2}, "energy_without_thermal_terms_by_ωB97M-V_kJ_per_mol": -104.5}, "starts_in_the_search": 10957, "series": ["M(OH)₂(H₂O)–NHM(OH)₂(H₂O), in which what changes is the element M", "Sc(OH)₂(H₂O)–NHSc(OH)₂(H₂O) with each etchant"], "structures_ang": {"the separate cluster": ["O 0.676 -2.477 -1.333", "Sc -0.095 -1.773 0.285", "O -0.111 -2.988 1.796", "O -2.043 -0.980 -0.039", "N 0.978 0.025 0.777", "Sc 0.235 1.814 -0.232", "O 0.861 1.651 -2.075", "O -1.761 1.523 -0.193", "O 0.796 3.400 0.752", "H 1.103 -3.301 -1.598", "H 0.309 -3.852 1.901", "H -2.039 0.060 -0.121", "H -2.617 -1.335 -0.735", "H 1.970 -0.083 0.538", "H 1.646 2.041 -2.483", "H -2.345 2.032 0.388", "H 0.958 0.181 1.791", "H 1.479 4.062 0.579"], "the reactants' complex": ["O 0.942 2.476 -2.230", "Sc 0.908 1.514 -0.483", "O 2.214 -0.167 -1.016", "O 2.418 2.620 0.260", "N -0.730 0.070 -1.133", "Sc -0.711 -1.877 -0.179", "O 0.377 -2.044 1.536", "O -2.008 -3.281 -0.728", "O 0.937 -2.378 -1.304", "F -1.754 1.287 2.153", "O 0.740 0.577 1.613", "O -0.783 2.731 0.323", "O -2.334 -0.946 1.082", "H 0.275 2.331 -2.914", "H 1.773 -1.087 -1.156", "H 0.726 -0.427 1.641", "H 2.762 2.497 1.155", "H -1.628 0.553 -1.038", "H 1.190 -2.568 1.504", "H -1.754 -4.081 -1.207", "H -0.594 -0.038 -2.143", "H 3.023 -0.309 -0.504", "H -0.140 0.829 1.989", "H 0.824 -2.562 -2.248", "H -0.551 3.608 0.663", "H -2.722 -1.513 1.765", "H -1.259 2.245 1.073", "H -2.141 -0.059 1.528"], "saddle 1": ["O 0.211 1.868 0.610", "Sc -1.298 1.000 -0.885", "O -2.677 2.100 0.043", "O 0.502 0.022 -1.922", "N -1.286 -0.775 0.413", "Sc 0.701 -1.443 1.113", "O 0.476 0.068 2.517", "O 1.015 -2.284 -0.752", "O 2.952 -1.427 1.598", "F 2.257 0.361 -0.021", "O 0.296 -3.093 2.119", "O -0.426 2.761 -2.071", "O -2.381 0.330 -2.418", "H 0.169 1.327 1.459", "H -3.596 2.136 -0.253", "H 0.549 -0.953 -1.684", "H 1.300 0.330 -1.423", "H -1.884 -0.591 1.224", "H 1.102 1.574 0.296", "H 0.529 -3.098 -0.946", "H -1.741 -1.543 -0.089", "H 3.065 -0.680 0.950", "H 0.072 -3.064 3.060", "H 3.463 -2.174 1.250", "H -0.644 3.650 -1.746", "H 1.228 0.302 3.079", "H -0.630 2.775 -3.020", "H -3.324 0.523 -2.504"], "intermediate 1": ["O 0.700 -0.435 2.349", "Sc 0.780 -1.587 0.663", "O 1.879 -3.253 0.542", "O -1.038 -2.423 1.049", "N 0.113 -0.560 -1.126", "Sc -0.039 1.713 -1.109", "O 2.017 1.783 -0.922", "O -0.118 1.727 1.170", "O -2.254 1.313 -0.771", "F -0.400 3.661 -0.907", "O -0.258 1.808 -3.106", "O 2.658 -0.453 0.147", "O -2.832 -0.499 1.088", "H 0.081 -0.698 3.044", "H 1.516 -4.101 0.832", "H 0.202 0.922 1.701", "H -1.359 -3.167 0.520", "H -0.776 -0.945 -1.455", "H 2.530 1.943 -1.726", "H 0.311 2.501 1.562", "H 0.778 -0.740 -1.886", "H -2.476 0.626 -0.075", "H -0.166 1.005 -3.635", "H -2.736 1.047 -1.568", "H 3.319 -0.321 0.842", "H 2.473 0.469 -0.272", "H -2.154 -1.249 1.086", "H -2.751 -0.088 1.962"], "saddle 2": ["O -1.656 1.745 2.915", "Sc -1.213 0.597 1.340", "O -1.232 -1.446 1.525", "O -3.017 0.618 0.418", "N -0.128 1.523 -0.312", "Sc 1.414 -0.703 -1.248", "O 0.640 -2.276 0.047", "O 1.670 1.278 -2.200", "O 2.673 -1.738 -2.333", "F -0.232 -0.922 -2.337", "O 2.557 -0.129 0.354", "O 0.872 0.496 2.193", "O -2.866 -1.026 -1.731", "H -2.575 2.012 3.060", "H -2.061 -1.903 1.325", "H 0.963 1.574 -1.490", "H -3.454 1.451 0.193", "H -0.862 1.942 -0.892", "H -0.147 -1.987 0.666", "H 2.492 1.751 -1.995", "H 0.332 2.318 0.147", "H -2.948 -0.414 -0.952", "H 3.188 0.595 0.242", "H 3.600 -1.845 -2.080", "H 1.017 -0.059 2.973", "H 1.589 0.239 1.509", "H 1.296 -2.697 0.623", "H -1.911 -0.995 -1.960"], "the products' complex": ["O -1.358 2.472 2.174", "Sc -0.632 0.671 1.665", "O 0.393 -1.259 1.127", "O -2.053 0.215 0.236", "N 1.385 1.163 2.801", "Sc 0.440 -0.951 -2.794", "O 0.582 1.534 -0.012", "O 0.051 1.036 -2.490", "O -0.368 -2.010 -4.295", "F 2.170 -0.638 -3.678", "O -1.532 -1.205 -1.789", "O -1.289 -0.381 3.253", "O 1.229 -1.949 -1.200", "H -1.822 -2.108 -1.592", "H 0.093 -2.063 1.573", "H 1.211 1.275 3.803", "H -2.681 0.909 -0.010", "H 2.084 0.422 2.711", "H 1.542 1.641 0.042", "H 0.546 1.673 -3.024", "H 1.836 2.027 2.490", "H 0.732 -1.541 0.203", "H -1.779 2.639 3.027", "H 0.182 -2.247 -5.054", "H -1.754 0.073 3.969", "H -1.760 -0.630 -0.953", "H 0.369 1.350 -0.996", "H 2.181 -2.121 -1.189"]}, "run_times": ["search by a learned potential (OrbMol-v2) plus a model of solvation (28 atoms): 513 s on 32 vCPUs (AMD EPYC).", "convergence of saddles, with the descents to their ends, by B3LYP-D4 in C-PCM water, in PySCF, 4 runs (28 atoms): 757 to 1,069 s each on 16 vCPUs (AMD EPYC, Intel Xeon).", "relaxation of the lowest candidates by B3LYP-D4 in C-PCM water, in PySCF, 6 runs (28 atoms): 390 to 685 s each on 16 vCPUs (AMD EPYC, Intel Xeon).", "search by a learned potential (OrbMol-v2) plus a model of solvation, 10 runs (10 to 28 atoms): 44 to 1,251 s each on 16 vCPUs (AMD EPYC, Intel Xeon).", "vibrations by B3LYP-D4 in C-PCM water, in PySCF, 6 runs (28 atoms): 802 to 1,097 s each on 32 vCPUs (AMD EPYC, Intel Xeon).", "def2-TZVPD single points in PySCF, in four functionals in SMD water, and in ωB97M-V also in C-PCM and a vacuum, 10 runs (28 atoms): 791 to 1,425 s each on 8 vCPUs (AMD EPYC, Intel Xeon).", "relaxation of the lowest candidates by B3LYP-D4 in C-PCM water, in PySCF (18 atoms): 319 s on 8 vCPUs (AMD EPYC).", "vibrations by B3LYP-D4 in C-PCM water, in PySCF (18 atoms): 409 s on 16 vCPUs (AMD EPYC).", "relaxation of the lowest candidates by B3LYP-D4 in C-PCM water, in PySCF, 4 runs (2 to 11 atoms): 12 to 149 s each on 4 vCPUs (AMD EPYC, Intel Xeon).", "vibrations by B3LYP-D4 in C-PCM water, in PySCF, 4 runs (2 to 11 atoms): 7 to 174 s each on 4 vCPUs (AMD EPYC, Intel Xeon).", "search by a learned potential (OrbMol-v2) plus a model of solvation, 2 runs (2 to 9 atoms): 11 to 259 s each on 4 vCPUs (AMD EPYC).", "def2-TZVPD single points in PySCF, in four functionals in SMD water, and in ωB97M-V also in C-PCM and a vacuum, 5 runs (2 to 18 atoms): 11 to 588 s each on 4 vCPUs (AMD EPYC, Intel Xeon)."]}